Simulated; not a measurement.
{"formula": "Zn(AsF6)F", "space_group": "Imma", "property": "lattice thermal conductivity", "of": {"temperature_K": 600}, "method": {"name": "the phonons' Boltzmann equation with three-phonon, four-phonon and isotope scattering, and wave-like tunnelling between branches, on forces from r²SCAN", "program": "The DFT code, phono3py 4.13 and FourPhonon 1.3, with our own scripts for the force constants", "known_error": "In our tests near 300 K, some in PBEsol, crystals that were too anharmonic for this method or had imaginary modes came out at 0.3 to 4 times the measured value."}, "notes": ["The crystal is taken as perfectly ordered, and any mixing of its elements on one kind of site, as in a solid solution, would usually lower the conductivity, and greatly if their masses differ widely.", "An element's sites are numbered in the order in which the structure lists them.", "Wavevectors q are in the reciprocal axes of the conventional cell.", "The remaining notes are on the crystal's structure and ground state.", "The gap of a halide in r²SCAN is typically 25 to 35% too narrow, by our tests."], "caution": "Some of these results are doubtful; see the notes after them.", "structure": {"cell": {"a": 7.064, "b": 10.792, "c": 6.656}, "sites": [["Zn", "4c", 0.25, 0.25, 0.25], ["As", "4a", 0, 0, 0], ["F", "4e", 0, 0.25, 0.3457], ["F", "8h", 0, 0.0249, 0.7475], ["F", "16j", 0.1768, 0.1141, 0.0288]], "relaxed_in": "r²SCAN", "starting_structure": "a guess, made by putting other elements into another crystal's structure, and relaxing or resizing it with learned potentials"}, "values": {"conductivity_W_per_m_K": null}, "ground_state": {"method": "r²SCAN", "program": "dft", "energy_above_hull_meV_per_atom": 1, "magnetic_order": "none"}, "notes_on_the_results": {"notes": ["The conductivity isn't settled, since at 600 K the calculated widths of its phonons are on average 24.9% of their frequencies, counting none as over 100%, and we trust this perturbation theory only up to 8%. Without four-phonon scattering, whose calculated rates are unsure once they are so high, the mean width would be 6.2%. The fitted force constants give no imaginary phonon.", "The solution itself came to 0.93 W/(m K), as a mean over directions. That and the figures below may be far off, and count as no values. In our tests, crystals that were too anharmonic mostly came out at 0.4 to 0.9 times their measured conductivities, but CuI at 4 times. The force constants were fitted to the forces in 78 randomly displaced supercells, with Born charges found by perturbation theory with r²SCAN.", "By direction, the solution came to 1.02 W/(m K) along a, 0.91 along b and 0.87 along c.", "The heat capacity is 2.74 MJ/(m³ K). In displacements as large as classical thermal motion's, the cubic forces are 23% of the harmonic ones. The strongest bonds set that figure, which says little of a loosely held atom. Over all the modes, most of which carry little heat, the phonons' widths are on average 24.9% of their frequencies, and would be 6.2% without four-phonon scattering. Four-phonon collisions make 48% of the scattering of those that carry the heat.", "Half of the heat is carried by phonons below 130 cm⁻¹, and nine tenths below 568, in a spectrum that reaches 793 and whose widest gap runs from 696 to 761. Half is carried by free paths of over 0.41 nm, in modes that hold 4.1% of the heat capacity. Half is carried by phonons that are faster than 1.8 km/s, and half by those that live longer than 0.27 ps. These medians follow whichever modes still carry the heat, so more scattering can raise them.", "By frequency, in steps of 100 cm⁻¹ from zero, the shares of the heat are 47, 14, 7, 14, 5, 7 and 7%. By branch, counted from the lowest at each wavevector, the first 6 carry 15, 14, 13, 1, 0 and 0%, and the other 48 together 56%.", "These are the 8 modes with the largest shares of the heat on this mesh of 490 wavevectors, each with its number of equivalent wavevectors, its frequency, speed and lifetime, and their joint share: branch 3 at q = (0, 1/5, 0), ×2, 26 cm⁻¹, 3.9 km/s, 4.8 ps, 3.9%; branch 3 at q = (1/7, 0, 0), ×2, 32 cm⁻¹, 4.2 km/s, 2.4 ps, 2.5%; branch 2 at q = (0, 1/5, 0), ×2, 15 cm⁻¹, 2.4 km/s, 7.9 ps, 2.5%; branch 2 at q = (1/7, 1/5, 0), ×4, 24 cm⁻¹, 2.5 km/s, 3.7 ps, 2.2%; branch 1 at q = (1/7, 1/5, 1/7), ×8, 17 cm⁻¹, 1.8 km/s, 2.8 ps, 1.7%; branch 3 at q = (1/7, 0, 1/7), ×4, 35 cm⁻¹, 3.8 km/s, 0.99 ps, 1.5%; branch 2 at q = (1/7, 0, 0), ×2, 15 cm⁻¹, 2.2 km/s, 5.1 ps, 1.4%; branch 3 at q = (0, 1/5, 1/7), ×4, 31 cm⁻¹, 3.1 km/s, 1.4 ps, 1.3%. The modes nearest Γ also stand for the longer waves that the mesh misses, so their shares, and those of the lowest frequencies, depend on the mesh. The four-phonon rates are sampled at random, so the lifetime and share of a mode that is scattered mostly that way can be far off.", "It would be 40% higher without four-phonon scattering, the same with one isotope of each element, and the same by relaxation times, which treat every collision as resisting the flow. Tunnelling between modes gives 77% of it, or 0.72 W/(m K), which is left out of the shares of the heat above. Our own correction for the longest sound waves, which phono3py's mesh samples poorly, gives 2% of the conductivity. In grains of 100 nm, whose walls scatter every phonon, it is 0.92 W/(m K), or 99% as much. That includes 0.72 W/(m K) of tunnelling, which was calculated again with the walls' scattering added to the modes' widths. Of the heat in those grains, tunnelling aside, half is carried below 139 cm⁻¹ and nine tenths below 570, and the lowest three branches carry 40%. With tunnelling, the conductivity within such a grain is 1.01 W/(m K) along a, 0.90 along b and 0.86 along c. Tunnelling isn't calculated again for the mean values without four-phonon scattering and with one isotope of each element, but is held at 0.72 W/(m K).", "By the fitted force constants, the lowest optical mode at Γ is 51 cm⁻¹, with 51% of its kinetic energy on F (30% on F3 and 17% on F2), 34% on As and 14% on Zn; and the lowest mode of the waves that double the cell, at q = (0, 1/2, 1/2), is 24 cm⁻¹, with 48% of its kinetic energy on F (23% on F3 and 13% on F2), 34% on Zn and 18% on As. Under 40 cm⁻¹ the fit can be off by tens of cm⁻¹, and can hide a weak instability. A mode can be low because its atoms are heavy, so these shares needn't show which atom is held most loosely.", "At 600 K its phonons are strongly damped. Heat then also shifts their frequencies, which is left out, and can change the value by a third or more.", "A separate calculation of its harmonic spectrum, by frozen waves, found no imaginary mode at its own wavevectors."]}, "run_times": {"this_property": ["Drawing of randomly displaced supercells: 2 s on 4 vCPUs (Intel Xeon).", "r²SCAN single point, 40 runs: from 7 s (72 atoms, 4 k-points) to 22 s (90 atoms, 9 k-points) on 16 vCPUs, summing to 7.4 min.", "r²SCAN single point, 42 runs: from 14 s (54 atoms, 4 k-points) to 27 s (90 atoms, 2 k-points) on 4 vCPUs (AMD EPYC), summing to 14 min.", "r²SCAN DFPT permittivity and Born charges with their ground state (18 atoms, 48 k-points, further k-points of its own for the field's response): 17 s on 16 vCPUs (AMD EPYC).", "phono3py and FourPhonon, phonon Boltzmann transport with three-phonon scattering and randomly sampled four-phonon processes, after a fit of force constants to given forces (18 atoms, 490 three-phonon q-points): 5.2 min on 16 vCPUs (Intel Xeon).", "Together these used 4.4 vCPU-hours."]}}